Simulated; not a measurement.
{"formula": "Cu3TaSe2S2", "space_group": "Cmm2", "property": "electronic permittivity and Born charges", "method": {"name": "HSE06 perturbation theory, with the ions held, on the structure from r²SCAN", "program": "dft", "known_error": "In our tests of HSE06 on 19 crystals without moments, the electronic permittivity was typically 2% from the measured one, and at worst 35% too low."}, "notes": ["The indices and the reflectance, at normal incidence, hold well below the gap and above the vibrations, and the polarisability is by Clausius and Mossotti's relation. A single permittivity is a mean over directions, and the single index and the reflectance follow from the mean electronic permittivity. The principal indices are listed lowest first, and the birefringence is their spread.", "Tensors have x along a and y in the plane of a and b, and a Born tensor is that of the atom at its site's listed position, with a row for each direction of the field. An element's sites are numbered in the structure's order.", "The structure's stability wasn't tested in HSE06.", "The values leave out spin–orbit coupling.", "The remaining notes are on the crystal's structure and ground state.", "r²SCAN puts Cu's and Ag's filled d levels too high, so such a compound's gap is typically 0.6 to 1.1 eV too narrow, and can close."], "values": {"electronic_permittivity": 5.61, "refractive_index": 2.37, "principal_refractive_indices": [2.357, 2.36, 2.39], "birefringence": 0.032, "reflectance_below_the_gap": 0.165, "electronic_polarisability_Å3_per_formula_unit": 25.1, "electronic_permittivity_tensor": [[5.71, 0, 0], [0, 5.56, 0], [0, 0, 5.57]], "born_charges_e": [{"site": "Cu1", "mean": 0.31, "tensor": [[0.42, 0, 0], [0, 0.36, 0], [0, 0, 0.16]]}, {"site": "Cu2", "mean": 0.32, "tensor": [[0.2, -0.08, 0], [-0.15, 0.36, 0], [0, 0, 0.39]]}, {"site": "Ta", "mean": 2.16, "tensor": [[2.05, 0, 0], [0, 2.24, 0], [0, 0, 2.17]]}, {"site": "Se", "mean": -0.73, "tensor": [[-1.12, 0, -0.57], [0, -0.37, 0], [-0.56, 0, -0.69]]}, {"site": "S", "mean": -0.83, "tensor": [[-0.32, 0, 0], [0, -1.29, 0.65], [0, 0.65, -0.87]]}]}, "structure": {"cell": {"a": 7.772, "b": 8.015, "c": 5.574}, "sites": [["Cu", "2a", 0, 0, 0], ["Cu", "4c", 0.25, 0.25, 0.4826], ["Ta", "2a", 0, 0, 0.4961], ["Se", "4d", 0.258, 0, 0.7446], ["S", "4e", 0, 0.2335, 0.2534]], "relaxed_in": "r²SCAN", "starting_structure": "a calculated one from the Materials Project"}, "ground_state": {"method": "r²SCAN", "program": "dft", "energy_above_hull_meV_per_atom": 0, "magnetic_order": "none"}, "run_times": {"this_property": ["HSE06 single point (8 atoms, 32 k-points): 16 s on 16 vCPUs (AMD EPYC).", "HSE06 DFPT permittivity and Born charges with their ground state (8 atoms, 32 k-points, further k-points of its own for the field's response): 1.7 min on 16 vCPUs (AMD EPYC).", "Together these used 31 vCPU-minutes."]}}